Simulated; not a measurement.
{"formula": "C12H12Cl4N2Pt", "space_group": "P-1", "property": "band gap", "method": {"name": "HSE06, without phonons or spin–orbit coupling, but for the values that name the coupling", "program": "dft", "known_error": ""}, "notes": ["HSE06's band edges were sought on its k-mesh, at points where the ground state's bands lie at or near their edges, and where its own levels pointed to a narrower gap. So a place that symmetry doesn't fix is usually taken from those bands, and is only rough.", "The change that spin–orbit coupling makes to the gap is from HSE06 made self-consistent with it.", "Coordinates of k are in the reciprocal axes of the conventional cell."], "structure": {"cell": {"a": 6.77, "b": 7.532, "c": 7.793, "alpha": 97.24, "beta": 110.62, "gamma": 104.28}, "sites": [["N", "2i", 0.2638, 0.7645, 0.7551], ["H", "2i", 0.0839, 0.5786, 0.1656], ["H", "2i", 0.2077, 0.2454, 0.5811], ["H", "2i", 0.1996, 0.9134, 0.5476], ["H", "2i", 0.3202, 0.6054, 0.953], ["H", "2i", 0.4314, 0.8352, 0.8041], ["H", "2i", 0.4531, 0.6419, 0.377], ["Pt", "1a", 0, 0, 0], ["C", "2i", 0.0293, 0.4654, 0.2277], ["C", "2i", 0.1004, 0.2812, 0.4598], ["C", "2i", 0.1242, 0.8091, 0.6087], ["C", "2i", 0.1827, 0.421, 0.377], ["C", "2i", 0.1934, 0.6317, 0.8381], ["C", "2i", 0.4167, 0.5225, 0.4385], ["Cl", "2i", 0.2535, 0.2172, 0.9344], ["Cl", "2i", 0.2913, 0.9617, 0.2443]], "relaxed_in": "r²SCAN+rVV10", "starting_structure": "a measured one from the Crystallography Open Database"}, "values": {"band_gap_eV": 2.07, "gap_type": "indirect, but nearly direct", "valence_top_at": "near k = (0.5, 0.2, −0.2)", "conduction_bottom_at": "Γ", "least_direct_gap_eV": 2.09, "least_direct_gap_at": "Γ", "band_gap_with_spin_orbit_eV": 1.8, "least_direct_gap_with_spin_orbit_eV": 1.82}, "ground_state": {"method": "r²SCAN+rVV10", "program": "dft", "energy_above_hull_meV_per_atom": 188, "band_gap_eV": 1.07, "band_gap_with_spin_orbit_eV": 0.81, "magnetic_order": "none"}, "run_times": {"this_property": ["HSE06 single point with band energies (31 atoms, 48 k-points, bands at 6 k-points): 32 s on 32 vCPUs (AMD EPYC).", "HSE06 single point with band energies (31 atoms, 12 k-points, bands at 2 k-points): 14 s on 16 vCPUs (AMD EPYC).", "HSE06+SOC single point with band energies (31 atoms, 12 k-points, bands at 2 k-points): 84 s on 16 vCPUs (AMD EPYC).", "Together these used 43 vCPU-minutes."]}}